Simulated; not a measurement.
{"formula": "ZnInGaO4", "space_group": "Cmcm", "property": "Seebeck coefficient against doping and temperature", "of": {"carriers": "electrons"}, "method": {"name": "Boltzmann equation at a constant relaxation time, on r²SCAN's bands with spin–orbit coupling", "program": "The DFT code and BoltzTraP2 26.3.1"}, "notes": ["BoltzTraP2 interpolated the bands from 191 k-points that symmetry leaves distinct, and misses further points near the edges by about 1 meV.", "Each mass is that of one parabolic band with as many electrons and the same conductivity or Seebeck coefficient.", "The values without an axis are for grains of all orientations side by side.", "While one sign of carrier conducts, the coefficient depends on how the relaxation time changes with energy, and not on its length. The second set of values has scattering in proportion to the density of states, which in doped crystals missed measurements by more, nearly always falling short, and sometimes had the wrong sign.", "The highest power factor is sought among the dopings of 10¹⁷ to 10²¹ per cm³ that give the coefficient the carriers' own sign, and leave the Fermi level within 0.5 eV of the gap.", "Doping only moves the Fermi level in the static crystal's bands, which is crude at 10²¹ per cm³. Phonon drag and polarons are left out, and whether the crystal can be so doped or so heated isn't calculated.", "The remaining notes are on the crystal's structure and ground state.", "The gap of an oxide of Zn, Cd, In or tetravalent Sn in r²SCAN is often half the real one."], "caution": "Some of these results are doubtful; see the notes after them.", "structure": {"cell": {"a": 5.797, "b": 8.96, "c": 6.419}, "sites": [["Zn", "4c", 0, 0.3383, 0.25], ["In", "4a", 0, 0, 0], ["Ga", "4c", 0, 0.6536, 0.25], ["O", "8f", 0, 0.2367, 0.5119], ["O", "8g", 0.2389, 0.5086, 0.25]], "relaxed_in": "r²SCAN", "starting_structure": "a calculated one from the Alexandria database"}, "values": {"net_doping_per_cm3": [1e+18, 1e+19, 1e+20, 1e+21], "seebeck_coefficient_microvolt_per_K": {"300 K": [-300, -126, -33, null], "600 K": [-390, -201, -65, null], "900 K": [-445, -252, -95, null]}, "seebeck_coefficient_with_scattering_by_density_of_states_microvolt_per_K": {"300 K": [-251, -89, -16, null], "600 K": [-339, -155, -35, null], "900 K": [-391, -200, -54, null]}, "seebeck_coefficient_by_axis_microvolt_per_K": {"a": {"300 K": [-300, -125, -33, null], "600 K": [-390, -201, -64, null], "900 K": [-444, -251, -94, null]}, "b": {"300 K": [-300, -126, -33, null], "600 K": [-391, -202, -65, null], "900 K": [-445, -252, -95, null]}, "c": {"300 K": [-300, -126, -33, null], "600 K": [-390, -202, -66, null], "900 K": [-445, -252, -95, null]}}, "conductivity_over_relaxation_time_1e18_per_ohm_m_s": {"300 K": [0.12, 1.2, 10, null], "600 K": [0.12, 1.2, 10, null], "900 K": [0.11, 1.1, 10, null]}, "conductivity_over_relaxation_time_by_axis_1e18_per_ohm_m_s": {"a": {"300 K": [0.12, 1.2, 10, null], "600 K": [0.12, 1.2, 10, null], "900 K": [0.11, 1.1, 9.8, null]}, "b": {"300 K": [0.13, 1.2, 11, null], "600 K": [0.12, 1.2, 11, null], "900 K": [0.12, 1.1, 10, null]}, "c": {"300 K": [0.12, 1.2, 10, null], "600 K": [0.12, 1.2, 10, null], "900 K": [0.11, 1.1, 10, null]}}, "undoped_seebeck_coefficient_microvolt_per_K": {"900 K": -709}, "undoped_seebeck_coefficient_with_scattering_by_density_of_states_microvolt_per_K": {"900 K": -850}, "undoped_seebeck_coefficient_by_axis_microvolt_per_K": {"a": {"900 K": -442}, "b": {"900 K": -900}, "c": {"900 K": -846}}, "undoped_conductivity_over_relaxation_time_1e18_per_ohm_m_s": {"900 K": 0.00058}, "undoped_conductivity_over_relaxation_time_by_axis_1e18_per_ohm_m_s": {"a": {"900 K": 0.00066}, "b": {"900 K": 0.00054}, "c": {"900 K": 0.00054}}, "undoped_carriers_of_each_sign_per_cm3": {"900 K": 4600000000000000.0}, "fermi_level_above_the_conduction_band_bottom_eV": {"300 K": [-0.02, 0.07, 0.32, null], "600 K": [-0.1, 0.04, 0.31, null], "900 K": [-0.21, -0.01, 0.3, null]}, "conductivity_mass_in_electron_masses": {"300 K": [0.23, 0.23, 0.27, null], "600 K": [0.24, 0.24, 0.27, null], "900 K": [0.25, 0.25, 0.28, null]}, "seebeck_mass_in_electron_masses": {"300 K": [0.22, 0.22, 0.24, null], "600 K": [0.22, 0.23, 0.24, null], "900 K": [0.23, 0.23, 0.24, null]}, "highest_power_factor_over_relaxation_time_1e10_W_per_m_K2_s": {"300 K": 1.9, "600 K": 5.3, "900 K": 9.6}, "doping_at_that_power_factor_per_cm3": {"300 K": 9e+18, "600 K": 3e+19, "900 K": 5e+19}, "seebeck_coefficient_at_that_power_factor_microvolt_per_K": {"300 K": -130, "600 K": -131, "900 K": -134}, "gap_of_these_bands_eV": 1.59}, "ground_state": {"method": "r²SCAN", "program": "dft", "energy_above_hull_meV_per_atom": 62, "magnetic_order": "none"}, "notes_on_the_results": {"notes": ["The bands have a gap of 1.59 eV, against a gap of 1.59 eV without spin–orbit coupling.", "Within 0.3 eV of their bottom, the conduction bands have minima at Γ (one valley).", "The undoped values hang on the gap, and the coefficient above all on the assumption that electrons and holes have the same relaxation time. At 900 K they hold only for a perfect crystal, since a real one's defects can outnumber so few carriers. At 900 K the coefficient can be tens of μV/K off, since the sums count no state over 18 kT from the Fermi level. At 300 and 600 K the gap is too wide for the sums to give them.", "A null Seebeck coefficient at one doping is where the Fermi level would lie over 0.5 eV beyond the gap, which wasn't calculated.", "The remaining notes are on the crystal's structure and ground state.", "Another structure of this formula, one from the Materials Project in space group R3m, lies 40 meV per atom below the crystal."], "on_the_method": {"known_error": "In our only tests with gaps over 1 eV in r²SCAN, on three oxides and TiCoSb, whose gaps reach 2.2 eV, it fell short of all 14 measured coefficients, typically by a third."}}, "run_times": {"this_property": ["r²SCAN+SOC single point with band energies, 3 runs (14 atoms, 60 k-points): from 15 s (bands at 52 k-points) to 30 s (bands at 146 k-points) on 16 vCPUs (AMD EPYC), summing to 60 s.", "BoltzTraP2, band interpolation and Boltzmann transport (14 atoms, 8 bands, 191 irreducible k-points): 5 s on 4 vCPUs (Intel Xeon).", "BoltzTraP2, band interpolation and search for valleys (14 atoms, 8 bands, 191 irreducible k-points): 2 s on 4 vCPUs (Intel Xeon).", "Together these used 16 vCPU-minutes."]}}